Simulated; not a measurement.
{"formula": "MgZn2Te3", "space_group": "Cc", "property": "point defect", "of": {"defect": "Zn vacancy", "site": ["Zn", "4a", 0.0005, 0.2537, 0.4993]}, "method": {"name": "HSE06 supercell at one k-point, with the atoms held where r²SCAN+rVV10 left them after a search in PBEsol, and corrected for its size", "program": "VASP 6.6.1, with our DFT code for the band gap and the permittivities, and pydefect 0.10.1 for the correction", "known_error": "This sort of defect wasn't checked systematically, but donors' levels deeper than 0.1 eV were 0.3 eV from measured ones on average, and anion vacancies' 0.5 eV; it binds localised holes less deeply than our study in r²SCAN, by up to 2 eV in the widest gaps."}, "notes": ["Charges from +4 to −2 were calculated, in a supercell of 48 atoms whose images lie 11.6 Å apart. There, at one mean-value k-point, away from Γ, VASP relaxed 40 defect structures with PBEsol, and then, with r²SCAN+rVV10, the best at each charge that the defect held. A relaxation stops, often at its first step in the second functional, once it is predicted to gain under 4 meV more in the first or 8 meV in the second, and that gain is counted. One that runs out of steps may have up to 50 meV left. The size correction (after Kumagai and Oba) uses a static permittivity of 9.2 to 9.3 by axis. Of two sites it is on the one that is lowest at a charge of −2, by 0.03 eV in PBEsol. Its other charges were started only there, and on another site its levels may differ.", "At a charge of 0 or above, the vacancy's holes can bond the anions around it in many ways. So further starting structures brought those anions together, or moved one towards the empty site. The most promising new structures, if any, were also relaxed in r²SCAN+rVV10, and count where it finds them clearly lower. A still lower one isn't ruled out.", "The remaining notes are on the crystal's structure and ground state.", "The gap in r²SCAN+rVV10 is typically 20 to 30% too narrow, by our tests.", "With spin–orbit coupling a gap in r²SCAN+rVV10 is usually too narrow, so it needn't be nearer the real one than the gap without."], "caution": "Some of these results are doubtful; see the notes after them.", "values": {"host_band_gap_eV": 2.59, "stable_charges": null, "transition_levels": [{"charges": "+2/-1", "above_valence_band_eV": null, "below_conduction_band_eV": null}, {"charges": "-1/-2", "above_valence_band_eV": 0.77, "below_conduction_band_eV": 1.82}]}, "structure": {"cell": {"a": 7.594, "b": 13.187, "c": 7.57, "beta": 109.24}, "sites": [["Mg", "4a", 0, 0.0854, 0], ["Zn", "4a", 0.0005, 0.2537, 0.4993], ["Zn", "4a", 0.0011, 0.417, -0.0005], ["Te", "4a", 0.3681, 0.4094, 0.1139], ["Te", "4a", 0.3702, 0.2424, 0.6284], ["Te", "4a", 0.3875, 0.082, 0.1295]], "relaxed_in": "r²SCAN+rVV10", "starting_structure": "a calculated one from the Alexandria database"}, "ground_state": {"method": "r²SCAN+rVV10", "program": "our DFT code", "energy_above_hull_meV_per_atom": 15, "magnetic_order": "none"}, "notes_on_the_results": {"notes": ["VASP then ran HSE06 on four of the defect's structures and on the perfect cell, with the atoms held. Those are the states that were stable in r²SCAN or might become so, and the hybrid hasn't tested any other charge. The valence-band top is the perfect cell's highest level, moved by r²SCAN's step from its k-point to the true top, and the gap of 2.6 eV is HSE06's by our DFT code. These values leave out spin–orbit coupling, which narrows the ground state's gap by 0.25 eV.", "As the Fermi level rises through the gap, the defect's charge seems to go from +2 to −1, then −2. (+2/−1) isn't settled: at a charge of 0, a further hole may well be held like the one before it, but this method can't show by how much. The charge of +2 may not be stable at all, since the state at a charge of 0 may lie lower. (−1/−2) lies 0.77 eV above the valence-band top and 1.82 eV below the conduction-band bottom.", "Counting from the valence-band top, the study from r²SCAN+rVV10's energies, in the same gap, has (+2/0) not settled; (0/−1) not settled; (−1/−2) at 0.98 eV. That study's energy at a charge of −1 isn't plain r²SCAN's, whose self-interaction tends to spread a carrier. The trapped hole's energy is taken from its orbital, as calculated in the same structure without that carrier. Not all of that study's levels are settled.", "At a charge of −2, its 4 nearest Te (at first 2.65 Å away) move about 0.15 Å inwards. At a charge of −1, with one unpaired electron and 47% of the atoms' spin on one Te, its 4 nearest Te (at first 2.65 Å away) move by up to 0.1 Å outwards and 0.3 Å inwards. At a charge of +2, one Te atom nearby moves 3.2 Å, into the empty site, and then has 3 Te at 2.88 to 2.98 Å.", "At a charge of −1 a carrier has a wide orbital, which in so small a cell gains up to 0.09 eV too much by exchange with itself, so it may be bound that much less. With self-interaction taken out, the study in r²SCAN traps a hole 0.98 eV from the valence-band top, at a charge of −1. Methods can differ by half an eV or more on such a carrier, even on one structure.", "These further numbers aren't settled. By HSE06's own states, at +2, −1 and −2, (+2/−1) lies 0.27 eV above the valence-band top. The energy of so spread a hole depends on the cell. At its one k-point, the perfect crystal's highest filled level lies 0.08 eV below the valence-band top, and the hole gains up to 0.09 eV by exchange with itself.", "At a charge of +2 it has in effect become Te on Zn's site beside a vacancy of Te. No barrier to that change was calculated, so a plain vacancy may persist, with other levels. Only the nearest neighbours are listed, so longer bonds may be left out.", "HSE06 often makes so wide a gap too narrow, by a few tenths of an eV or, in the widest, by over 2 eV, so levels may lie further from one edge or both than is given, and one just inside the true gap may be missed."]}, "run_times": {"this_property": ["Our DFT code, r²SCAN single point, 2 runs (12 atoms): 14 s (3×3×3 k-mesh) and 23 s (5×5×5 k-mesh) on 4 vCPUs.", "Our DFT code, r²SCAN single point with band energies, 3 runs (12 atoms): from 13 s (3×3×3 k-mesh, bands at 5 k-points) to 76 s (4×4×4 k-mesh, bands at 4 k-points) on 4 vCPUs, summing to 1.9 min.", "Our DFT code, HSE06 single point with band energies (12 atoms, 3×3×3 k-mesh, bands at 3 k-points): 2.2 min on 16 vCPUs (AMD EPYC).", "Our DFT code, r²SCAN DFPT Γ-point phonons, permittivity and Born charges with their ground state (12 atoms, 36 k-points, 6×6×6 k-mesh for the density and further k-points of its own for the field's response): 9 s on one H100 GPU.", "pydefect, finite-size charge corrections, 46 runs: 2 to 4 s each on 4 vCPUs, summing to 1.9 min.", "Its runs, timed or not, include those on the perfect crystal, and the semilocal search for the defect's structures."]}}